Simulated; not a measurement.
{"fragment": "Ru(C2H5)Cp(CO)2", "formula": "RuC9H10O2", "covered_by": "C2H5*, 8 in the cell, or 5.0 a nm²", "abbreviations": {"Cp": "cyclopentadienyl, C5H5"}, "face": "Ru(0001)", "about": "Part of a network of reactions for the thermal atomic layer deposition of Ru on itself. The slab was cut from the crystal at rev-vdW-DF2's lattice (a = 2.711, c = 4.276 Å), and is 6.4 Å thick, with its lowest 50% of atoms held. In rev-vdW-DF2's tests of this slab with Cl, CO and an adatom, a finer k-mesh than the energies' moved an energy of adsorption by up to 0.01 eV (0.5%), a wider cell (where the site was the same) by 0.01 eV (0.6%), and more held layers by 0.07 eV (3.3%), where the percentages are of those energies' mean size.", "method": "Plane-wave PAW DFT in our DFT code. rev-vdW-DF2 made the structures and vibrations, from starts that learned potentials proposed, and r²SCAN+rVV10, optB88-vdW and RPBE are single points on those structures. optB88-vdW is close kin to rev-vdW-DF2, so their agreement shows little. RPBE has no dispersion, so it binds large fragments too weakly, to the slab and to each other. A star marks what is adsorbed. Energies are electronic, with no zero-point energy unless they say so. PET-MAD ran with D3 dispersion. The slab is Ru100, with its lowest 50 atoms held, in a cell of 1.59 nm² by 30 Å, with a dipole correction. Its k-mesh is 2×2 shifted for structures and 3×3 shifted for energies, which are extrapolated from a Gaussian smearing of 0.2 eV. Each energy had a search for lower electronic states. rev-vdW-DF2's also tested for a magnet, and the other methods have spin only where it found one. In a bond or a structure the slab's atoms are marked (s) and the layer's (l), and z is from the slab's highest atom under the layer alone. Atoms count as bonded within 1.22 times the sum of their covalent radii plus 0.1 Å, and hollows of different stacking aren't told apart. Wavenumbers are with the slab held still, so by the reduced mass the stretch of a bond to one of its atoms is too low, by up to about half where that atom is much the lighter. The layer is held still too, so the stretch of a heavy atom's bond to one of its light atoms can be several times too low. The layer's copies are spectators, and whatever the equation names is added to them. Every structure has that same count, which stay whole on the slab but are arranged anew, and its energy is taken against the layer alone, as its own search arranged it, which needn't be the lowest way. What is added can squeeze the spectators into the rest of a small cell, which can cost more than on a wide face at this coverage. Only a metal atom that is added, bare or in a complex, may bond to spectators, and not if one of its ligands is their like. Any other bond to one counts as another species, and so as another step. Whether such a layer would form, or last at a process's temperature, isn't tested here.", "the_layer_alone_in_rev-vdW-DF2": {"copies_by_their_bonds": {"C to 3 Ru; H to 1 Ru (×2)": 6, "C to 1 Ru": 1, "C to 3 Ru; H to 1 Ru": 1}}, "known_errors": ["Against 9 binding energies of H, O and small molecules on Ru, Rh and Ir, derived from measurements, the mean absolute error was 0.33 eV (29% of the mean size) in rev-vdW-DF2, 0.49 (43%) in r²SCAN+rVV10, 0.33 (29%) in optB88-vdW and 0.29 (25%) in RPBE. In rev-vdW-DF2, all of them were too strong. RPBE's error is mostly that of NH₃ and two alkanes, which it binds too weakly or not at all. In rev-vdW-DF2, 7 differences between them of over 0.2 eV (0.61 on average) were 25% off, and 100% had the right sign. So rev-vdW-DF2 missed our pass mark (0.2 eV and 25%, with differences under 50% off and 85% right in sign). Trends between faces are barely tested. No measured case had a halogen, a precursor or a large ligand, or was on Mo or a compound.", "In all 26 whole reactions that were checked against tabulated enthalpies (of metal halides, carbonyls and RuO₄), all four methods put the way from the gaseous precursor to the film too far uphill, by a mean 1.6 to 1.9 eV a molecule (47% to 57% of the mean size). Their spread doesn't show this error, and how it's shared among the steps is unknown.", "That check is of clean faces. Among spectators only two values were checked, water's binding among O on Ru and CO's barrier to burning among O on Rh (with 0.44 of a layer, against the measured 0.5), and the mean absolute error was 0.18 eV (20% of the mean size) in rev-vdW-DF2, 0.33 (37%) in r²SCAN+rVV10, 0.18 (21%) in optB88-vdW and 0.27 (30%) in RPBE. These are too few for a pass.", "A lower arrangement may exist. A fragment that is no step's reactant has seldom had such a start.", "Of 161 random states and tops on covered faces, a search twice as long from another seed found one lower by over 0.1 eV for 29 (18%), by 1.12 eV at most, and only a higher one for 25. It found one for 1 of the 2 that had none.", "In 14 random cases with no spin in the narrower cells, VASP's r²SCAN+rVV10 gave the saddles' heights over their two ends within 0.008 eV of this program's on average (1.0% of their mean size), and 0.04 eV at worst."], "search": "The learned potential PET-MAD relaxed 56 starts, and then 56 changes to the lowest. The starts brought the free molecule down onto the layer or into a hole in it, or took its poses from the clean face, so a lower form may lie behind a barrier. Another learned potential relaxed the lowest again. DFT relaxed 6 of the proposed structures.", "reaction": "Ru(C2H5)Cp(CO)2(g) → Ru(C2H5)Cp(CO)2*", "its_energy_eV": {"covered": {"rev-vdW-DF2": -1.13, "r²SCAN+rVV10": -1.61, "optB88-vdW": -1.37, "RPBE": 2.69, "range": "4.30 eV, 253% of their mean size (0.48 eV without RPBE)", "signs": "differ, but only by RPBE's"}, "clean": {"rev-vdW-DF2": -2.81, "r²SCAN+rVV10": -3.31, "optB88-vdW": -2.64, "RPBE": -0.34}}, "rise_from_the_clean_face_eV": {"rev-vdW-DF2": 1.68, "r²SCAN+rVV10": 1.7, "optB88-vdW": 1.28, "RPBE": 3.04, "range": "1.76 eV, 91% of their mean size (0.42 eV without RPBE)", "signs": "agree"}, "in_rev-vdW-DF2": {"bonded": "Ru to 3 Ru; C to 3 Ru (×2); O to 1 Ru (×2)", "bonded_on_the_clean_face": "Ru to 3 Ru; C to 3 Ru (×2); O to 1 Ru (×2)", "bonds_to_the_slab_Å": {"Ru1–Ru(s)": [2.88, 2.9, 2.95], "C19–Ru(s)": [2.13, 2.25, 2.3], "O20–Ru(s)": [2.13], "C21–Ru(s)": [2.12, 2.15, 2.25], "O22–Ru(s)": [2.12]}, "own_bonds_Å": {"Ru1–C2": 2.23, "C2–C5": 1.52, "Ru1–C9": 2.34, "Ru1–C11": 2.29, "C9–C11": 1.41, "Ru1–C13": 2.28, "C11–C13": 1.44, "Ru1–C15": 2.29, "C13–C15": 1.42, "Ru1–C17": 2.3, "C9–C17": 1.42, "C15–C17": 1.43, "Ru1–C19": 1.99, "C19–O20": 1.27, "Ru1–C21": 1.99, "C21–O22": 1.28}, "bader_charge_e": -1.09, "bader_charges_e": {"Ru1": 0.69, "C2": -0.12, "C5": 0.03, "C9": -0.09, "C11": -0.07, "C13": -0.11, "C15": -0.11, "C17": -0.11, "C19": 0.33, "O20": -1.08, "C21": 0.29, "O22": -1.07}, "work_function_eV": {"the_layer_alone": 3.6, "with_it": 3.7}, "wavenumbers_cm-1": "77 93 98 118 125 141 167 175 205 210 246 277 283 308 320 324 330 341 367 390 402 426 453 509 564 576 613 695 780 793 815 822 825 871 903 934 962 995 1011 1031 1058 1075 1119 1143 1210 1255 1297 1343 1348 1354 1362 1409 1428 1430 1443 1454 2922 2966 2982 3009 3028 3134 3150 3158 3170 3177", "to_the_nearest_spectators_Å": ["H16–H(l) 1.96", "H4–H(l) 1.96", "H16–H(l) 2.01"], "structure_Å": "Ru1 0.00 0.00 2.53; C2 -1.77 0.99 3.44; H3 -2.43 0.16 3.71; H4 -2.25 1.52 2.61; C5 -1.53 1.94 4.60; H6 -0.76 2.69 4.38; H7 -2.46 2.49 4.82; H8 -1.24 1.43 5.53; C9 0.17 -1.88 3.91; H10 -0.51 -2.71 3.78; C11 -0.07 -0.73 4.70; H12 -0.94 -0.59 5.33; C13 1.03 0.18 4.55; H14 1.14 1.14 5.06; C15 1.95 -0.42 3.66; H16 2.91 0.00 3.36; C17 1.41 -1.68 3.23; H18 1.86 -2.36 2.52; C19 0.19 1.74 1.59; O20 0.22 2.92 2.05; C21 -1.43 -0.93 1.50; O22 -2.43 -1.52 2.02; Ru(s) -1.35 0.86 0.13; Ru(s) 0.02 -1.53 0.06; Ru(s) 1.38 0.86 0.07; Ru(s) 0.01 3.27 -0.05; Ru(s) -2.76 -1.53 -0.08; H(l) 3.46 -1.17 1.88; H(l) -2.52 3.43 2.26; H(l) 2.50 1.90 2.86"}, "notes": ["Ru(C2H5)Cp(CO)2* is bound differently on the clean face (Ru to 3 Ru; C to 3 Ru (×2); O to 1 Ru (×2)), so the two faces' values are of unlike states."], "run_times": ["a search for a fragment's layers with the learned potential PET-MAD (226 atoms): 10,704 s on 16 vCPUs (Intel Xeon).", "anneals by molecular dynamics, and relaxations with a learned potential, and not DFT (156 atoms): 127 s on one shared H100.", "relaxations with a learned potential, and not DFT, 2 runs (156 to 178 atoms): 4 s each on one shared H100.", "rev-vdW-DF2 relaxation of a slab in our DFT code, 11 runs (156 to 178 atoms): 301 to 2,550 s each on 16 vCPUs (AMD EPYC, Intel Xeon).", "rev-vdW-DF2 single point on a slab in our DFT code, with a search for lower electronic states, 3 runs (156 atoms): 62 to 1,265 s each on 16 vCPUs (AMD EPYC, Intel Xeon).", "a search for a fragment's poses with the learned potential PET-MAD (122 atoms): 853 s on 16 vCPUs (AMD EPYC).", "a search for a fragment's poses among spectators with the learned potential PET-MAD (178 atoms): 3,272 s on 16 vCPUs (Intel Xeon).", "a run of our DFT code that needed more memory, 4 runs (156 to 178 atoms): 233 to 2,054 s each on 16 vCPUs (AMD EPYC, Intel Xeon).", "rev-vdW-DF2 single point on a slab in our DFT code, with a search for lower electronic states, 4 runs (156 to 178 atoms): 491 to 875 s each on 32 vCPUs (AMD EPYC, Intel Xeon).", "r²SCAN+rVV10 single point on a slab in our DFT code, with a search for lower electronic states, 4 runs (156 to 178 atoms): 552 to 1,081 s each on 16 vCPUs (AMD EPYC, Intel Xeon).", "optB88-vdW single point on a slab in our DFT code, with a search for lower electronic states, 4 runs (156 to 178 atoms): 142 to 269 s each on 16 vCPUs (AMD EPYC).", "RPBE single point on a slab in our DFT code, with a search for lower electronic states, 4 runs (156 to 178 atoms): 161 to 272 s each on 16 vCPUs (AMD EPYC, Intel Xeon).", "rev-vdW-DF2 force constants of an adsorbate by finite differences in our DFT code, 4 runs (178 atoms): 2,255 to 4,508 s each on 16 vCPUs (AMD EPYC, Intel Xeon).", "rev-vdW-DF2 relaxation with a molecule's height held in our DFT code, with the learned potential PET-MAD choosing the steps, 2 runs (178 atoms): 767 to 1,347 s each on 16 vCPUs (Intel Xeon)."]}